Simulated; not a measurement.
{"formula": "Ba5Si6", "space_group": "Cmmm", "property": "plasma frequency and Fermi velocity", "method": {"name": "r²SCAN", "program": "The DFT code and BoltzTraP2 26.3.1", "known_error": "In our tests on 28 metals, its plasma frequencies missed the measured ones by 13% in the median and were mostly too high, most of all in the magnets Fe and FeSn, at 1.7 and 2.6 times the measured."}, "notes": ["BoltzTraP2 interpolated the bands from 390 irreducible k-points. The sums over the Fermi surface are at 300 K, without spin–orbit coupling. The plasma frequency is Drude's, unscreened. All electrons are taken to have one mean free path λ, which isn't calculated. Correlations that make electrons heavier are left out."], "structure": {"cell": {"a": 4.116, "b": 31.195, "c": 5.084}, "sites": [["Ba", "2a", 0, 0, 0], ["Ba", "4i", 0, 0.3877, 0], ["Ba", "4j", 0, 0.1961, 0.5], ["Si", "4i", 0, 0.2722, 0], ["Si", "4j", 0, 0.08, 0.5], ["Si", "4j", 0, 0.4611, 0.5]], "relaxed_in": "r²SCAN", "starting_structure": "a calculated one from the Alexandria database"}, "values": {"plasma_frequency_eV": 2.3, "rms_fermi_velocity_1e5_m_per_s": 3.54, "resistivity_times_mean_free_path_1e-16_ohm_m2": 39.0, "lowest_plasma_frequency_eV": 1.15, "highest_plasma_frequency_eV": 3.35, "resistivity_times_mean_free_path_along_best_axis_1e-16_ohm_m2": 19.5, "resistivity_times_mean_free_path_along_worst_axis_1e-16_ohm_m2": 124}, "ground_state": {"method": "r²SCAN", "program": "dft", "energy_above_hull_meV_per_atom": 13, "magnetic_order": "none"}, "notes_on_the_results": {"notes": ["The plasma frequency is 3.35 eV along a, 1.84 along c and 1.15 along b, with a root mean square of 2.30. On their own k-mesh, these sums have 0.48 states per eV and atom at the Fermi level.", "The resistivity times λ is 19.5 × 10⁻¹⁶ Ω m² along a, 57.3 along c and 124 along b, with a harmonic mean of 39.0."]}, "run_times": {"this_property": ["r²SCAN single point with band energies, 5 runs (11 atoms, 160 k-points): from 10 s (bands at 80 k-points) to 19 s (bands at 320 k-points) on 16 vCPUs (AMD EPYC), summing to 76 s.", "BoltzTraP2, band interpolation and Boltzmann transport, 3 runs (11 atoms, 7 bands): from 4 s (80 irreducible k-points) to 5 s (390 irreducible k-points) on 4 vCPUs (AMD EPYC), summing to 13 s.", "Together these used 21 vCPU-minutes."]}}